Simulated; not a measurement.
{"formula": "LaYZn2As2O2", "space_group": "P4mm", "property": "point defect", "of": {"defect": "As vacancy", "site": ["As", "1a", 0, 0, 0.456]}, "method": {"name": "DD-RSH-CAM supercell at one k-point, with the atoms held where r²SCAN left them after a search in PBEsol, and corrected for its size", "program": "VASP 6.6.1, with our DFT code for the band gap and the permittivities, and pydefect 0.10.1 for the correction", "known_error": "Seven anion vacancies' levels were 0.2 eV from measured ones on average."}, "notes": ["The remaining notes are on the crystal's structure and ground state.", "The gap in r²SCAN is typically 20 to 30% too narrow, by our tests."], "caution": "Some of these results are doubtful; see the notes after them.", "structure": {"cell": {"a": 4.014, "c": 9.005}, "sites": [["La", "1a", 0, 0, 0], ["Y", "1b", 0.5, 0.5, 0.2555], ["Zn", "2c", 0.5, 0, 0.6294], ["As", "1a", 0, 0, 0.456], ["As", "1b", 0.5, 0.5, 0.8042], ["O", "2c", 0.5, 0, 0.1415]], "relaxed_in": "r²SCAN", "starting_structure": "a calculated one from the Open Quantum Materials Database"}, "values": {"host_band_gap_eV": 1.78, "stable_charges": [1, 0, -1, -2, -3], "transition_levels": [{"charges": "+1/0", "above_valence_band_eV": 1.32, "below_conduction_band_eV": 0.46}, {"charges": "0/-1", "above_valence_band_eV": 1.39, "below_conduction_band_eV": 0.39}, {"charges": "-1/-2", "above_valence_band_eV": 1.59, "below_conduction_band_eV": 0.2}, {"charges": "-2/-3", "above_valence_band_eV": 1.61, "below_conduction_band_eV": 0.17}]}, "ground_state": {"method": "r²SCAN", "program": "our DFT code", "energy_above_hull_meV_per_atom": 10, "magnetic_order": "none"}, "notes_on_the_results": {"notes": ["Charges from +3 to −3 were calculated, in a supercell of 64 atoms whose images lie 11.4 Å apart. There, at one mean-value k-point, away from Γ, VASP relaxed 18 defect structures with PBEsol, and then, with r²SCAN, the best at each charge that the defect held. A relaxation stops, often at its first step in the second functional, once it is predicted to gain under 4 meV more in the first or 8 meV in the second, and that gain is counted. One that runs out of steps may have up to 50 meV left. The size correction (after Kumagai and Oba) uses a static permittivity of 19 to 28 by axis. Of two sites it is on the one that is lowest at a charge of +3, by 0.18 eV in PBEsol. Its other charges were started only there, and on another site its levels may differ.", "VASP then ran DD-RSH-CAM on five of the defect's structures and on the perfect cell, with the atoms held. Those are the states that were stable in r²SCAN or might become so, and the hybrid hasn't tested any other charge. The valence-band top is the perfect cell's highest level, moved by r²SCAN's step from its k-point to the true top, and the gap of 1.8 eV is DD-RSH-CAM's by our DFT code. DD-RSH-CAM's share of exact exchange falls from 100% at short range to 11% at long range, which is the inverse of the crystal's electronic permittivity, and is half way between at 0.4 Å.", "As the Fermi level rises through the gap, the defect's charge goes from +1 to 0, then −1, then −2, then −3. (+1/0) lies 1.32 eV above the valence-band top and 0.46 eV below the conduction-band bottom. (0/−1) lies 1.39 eV above the valence-band top and 0.39 eV below the conduction-band bottom. (−1/−2) lies 1.59 eV above the valence-band top and 0.20 eV below the conduction-band bottom. (−2/−3) lies 1.61 eV above the valence-band top and 0.17 eV below the conduction-band bottom.", "Counting from the valence-band top, the study from r²SCAN's energies, in HSE06's gap of 1.6 eV, has (+1/0) at 1.10 eV; (0/−1) at 1.17 eV; (−1/−2) at 1.21 eV; (−2/−3) at 1.35 eV. That puts (+1/0) 0.47 eV, (0/−1) 0.40 eV, (−1/−2) 0.36 eV and (−2/−3) 0.23 eV below HSE06's conduction-band bottom.", "At a charge of +1, its 4 nearest Zn (at first 2.54 Å away) move about 0.15 Å inwards. At a charge of 0, with one unpaired electron and 32% of the atoms' spin on two Zn, its 4 nearest Zn (at first 2.54 Å away) move about 0.25 Å inwards. At a charge of −1, its 4 nearest Zn (at first 2.54 Å away) move about 0.4 Å inwards. At a charge of −2, with one unpaired electron and 60% of the atoms' spin on three Zn and three As, one Zn atom nearby moves 1.9 Å towards the site, and then has 3 Zn at 2.50 to 2.67 Å and 2 Y at 3.08 Å. At a charge of −3, one Zn atom nearby moves 2.0 Å, into the empty site, and then has 3 Zn at 2.43 to 2.55 Å and 2 Y at 3.05 Å.", "That near the conduction-band bottom, and at so high a charge, (−1/−2) and (−2/−3) may not lie in the gap at all, given the error of the correction for the cell's size.", "At a charge of −3 it has in effect become Zn on As's site beside a vacancy of Zn. No barrier to that change was calculated, so a plain vacancy may persist, with other levels. Only the nearest neighbours are listed, so longer bonds may be left out.", "The charges 0, −1 and −2 are stable by 0.10 eV at most, which is within this method's error, so they may not all be stable. In our tests on nine oxides of Zn, Cd or main-group metals, DD-RSH-CAM's gap was always wider than the measured one, by 0.7 eV on average. So this gap may be too wide, and levels may lie nearer one edge or both than is given."]}, "run_times": {"this_property": ["Our DFT code, r²SCAN DFPT permittivity and Born charges with their ground state (8 atoms, 144 k-points, 486-point k-mesh for the density and further k-points of its own for the field's response): 63 s on 16 vCPUs (AMD EPYC).", "Our DFT code, RPA@r²SCAN dielectric matrix at one q-point with its ground state (8 atoms, 4 k-points, 1,302 empty bands, 150 eV screening cutoff): 29 s on 16 vCPUs (Intel Xeon).", "Our DFT code, DD-RSH-CAM single point (8 atoms, 147 k-points): 67 s on 16 vCPUs (Intel Xeon).", "Our DFT code, DD-RSH-CAM's screened stand-in single point with band energies (8 atoms, 147 k-points, bands at 1 k-point): 1.9 min on 16 vCPUs (Intel Xeon).", "Our DFT code, r²SCAN single point (8 atoms, 64 k-points): 22 s on 4 vCPUs (Intel Xeon).", "Our DFT code, HSE06 single point with band energies (8 atoms, 147 k-points, bands at 1 k-point): 1.8 min on 16 vCPUs (Intel Xeon).", "Our DFT code, r²SCAN single point with band energies (8 atoms, 128 k-points, bands at 4 k-points): 14 s on 4 vCPUs (Intel Xeon).", "Our DFT code, r²SCAN DFPT Γ-point phonons, permittivity and Born charges with their ground state (8 atoms, 144 k-points, 486-point k-mesh for the density and further k-points of its own for the field's response): 90 s on 16 vCPUs (Intel Xeon).", "pydefect, finite-size charge corrections, 23 runs: 1 to 3 s each on 4 vCPUs, summing to 50 s.", "Its runs, timed or not, include those on the perfect crystal, and the semilocal search for the defect's structures."]}}